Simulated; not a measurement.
{"formula": "Cu3In2(PO4)4", "space_group": "P2_1/c", "property": "a calculation that gave no result", "of": {"calculation": "magnetocrystalline anisotropy", "settings": {"functional": "r2SCAN", "self-consistent": false}}, "method": {"name": "magnetocrystalline anisotropy, for the crystal as relaxed in r²SCAN+U (U = 3 eV on Cu)", "program": "dft"}, "notes": ["The remaining notes are on the crystal's structure and ground state.", "In our tests on ten oxides and oxychlorides of divalent Cu, the gap in r²SCAN with a U missed measured ones by 0.4 eV on average, and was from 1.0 too narrow to 0.4 too wide.", "r²SCAN+U can choose the wrong magnetic order, or give one to a crystal that really has none."], "structure": {"cell": {"a": 8.927, "b": 8.843, "c": 7.885, "beta": 107.99}, "sites": [["Cu", "2a", 0, 0, 0], ["Cu", "4e", 0.4062, 0.1281, 0.3901], ["In", "4e", 0.2446, 0.5006, 0.2471], ["P", "4e", 0.087, 0.1884, 0.3567], ["P", "4e", 0.4006, 0.6622, 0.6596], ["O", "4e", 0.061, 0.6397, 0.1037], ["O", "4e", 0.0874, 0.1357, 0.8428], ["O", "4e", 0.112, 0.126, 0.1881], ["O", "4e", 0.2381, 0.1342, 0.5088], ["O", "4e", 0.2663, 0.61, 0.5014], ["O", "4e", 0.4041, 0.6627, 0.1905], ["O", "4e", 0.4058, 0.5843, 0.834], ["O", "4e", 0.4376, 0.1467, 0.8809]], "relaxed_in": "r²SCAN+U (U = 3 eV on Cu)", "starting_structure": "a measured one from the Crystallography Open Database"}, "ground_state": {"method": "r²SCAN+U", "program": "dft", "energy_above_hull_meV_per_atom": 2, "magnetic_order": "antiferromagnetic"}, "notes_on_the_results": {"notes": ["The anisotropy is not settled, since second variation couldn't be solved, and self-consistent runs alone aren't made for an order of so low a symmetry. The finest k-mesh has 20 points, with a smearing of 0.05 eV."]}, "run_times": {"this_calculation": ["r²SCAN single point with force-theorem magnetic anisotropy, stopped by an error (50 atoms, 20 k-points, spin-polarised): 2.2 min on 16 vCPUs (AMD EPYC).", "r²SCAN single point (50 atoms, 20 k-points, spin-polarised): 59 s on 16 vCPUs (AMD EPYC).", "pymatgen, Ewald sums of magnetic dipoles: 1 s on 4 vCPUs (Intel Xeon).", "Together these used 52 vCPU-minutes."]}}